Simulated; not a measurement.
{"formula": "Cs2CePd3S6", "space_group": "Fmmm", "property": "electric field gradients and quadrupole couplings", "method": {"name": "r²SCAN+rVV10", "program": "dft", "known_error": "In our tests on 74 crystals, 83 quadrupole couplings of various elements lay typically 10% from the measured ones, and within 25% four times in five, though small ones can be far off."}, "notes": ["The gradients are for atoms at rest. Vzz is the tensor's principal value of largest size. A coupling is the size of eQVzz/h, for the isotope's tabulated quadrupole moment Q (Stone, IAEA, INDC(NDS)-0833, 2021). A site's number counts its element's sites in the structure's order.", "Spin–orbit coupling is left out, which can move the gradients at and beside Ce. In our tests it moved some heavy elements' by next to nothing, and Bi's in Bi₂Se₃ by over half.", "The remaining notes are on the crystal's structure and ground state.", "r²SCAN leaves the 4f electron of trivalent Ce at the Fermi level, which can make an insulator a metal. A partly filled 4f shell has several states in r²SCAN, and a calculation can end in one that is up to 0.1 eV per atom above the lowest."], "caution": "Some of these results are doubtful; see the notes after them.", "structure": {"cell": {"a": 9.818, "b": 15.003, "c": 17.096}, "sites": [["Cs", "8f", 0.25, 0.25, 0.25], ["Cs", "8h", 0, 0.2049, 0], ["Ce", "8i", 0, 0, 0.3319], ["Pd", "8g", 0.3236, 0, 0], ["Pd", "16n", 0.1609, 0, 0.1561], ["S", "16m", 0, 0.1053, 0.1981], ["S", "32p", 0.1932, 0.107, 0.4007]], "relaxed_in": "r²SCAN+rVV10", "starting_structure": "a guess, made by putting other elements into another crystal's structure, and relaxing or resizing it with learned potentials"}, "values": {"sites": {"Cs1": {"Vzz_1e21_V_per_m2": 2.52, "asymmetry": 0.64, "isotope": "133Cs", "quadrupole_coupling_size_MHz": 0.209, "highest_NQR_line_MHz": 0.043}, "Cs2": {"Vzz_1e21_V_per_m2": 2.64, "asymmetry": 0.38, "isotope": "133Cs", "quadrupole_coupling_size_MHz": 0.219, "highest_NQR_line_MHz": 0.046}, "Ce": {"Vzz_1e21_V_per_m2": -6.59, "asymmetry": 0.15}, "Pd1": {"Vzz_1e21_V_per_m2": null}, "Pd2": {"Vzz_1e21_V_per_m2": null}, "S1": {"Vzz_1e21_V_per_m2": -10.2, "asymmetry": 0.13, "Vzz_axis": "at 82° to its shortest bond (to Pd)", "isotope": "33S", "quadrupole_coupling_size_MHz": 17.1, "highest_NQR_line_MHz": 8.57}, "S2": {"Vzz_1e21_V_per_m2": -10.5, "asymmetry": 0.12, "Vzz_axis": "at 81° to its shortest bond (to Pd)", "isotope": "33S", "quadrupole_coupling_size_MHz": 17.7, "highest_NQR_line_MHz": 8.85}}}, "ground_state": {"method": "r²SCAN+rVV10", "program": "dft", "energy_above_hull_meV_per_atom": 0, "magnetic_order": "none"}, "notes_on_the_results": {"notes": ["In 10²¹ V/m², Vzz comes out as +3.17 (asymmetry 0.88) at Pd1 and +3.05 (asymmetry 0.75) at Pd2. That isn't given as a value, since it's what is left of large parts that cancel, on which our codes have disagreed.", "By Löwdin's projections, S1's p orbital along the axis of Vzz holds 1.64 electrons, and the two across it 1.45 each on average; S2's p orbital along the axis of Vzz holds 1.63 electrons, and the two across it 1.45 each on average. These counts move charge from anions to cations, so they compare only between sites with like neighbours, and to about 0.03 electron. In our tests an imbalance of under 0.2 electron followed the gradient poorly.", "Where the asymmetry is near 1, Vzz's sign and axis say little.", "The remaining notes are on the crystal's structure and ground state.", "At its size, the gap in r²SCAN+rVV10 is typically 20 to 40% too narrow, by our tests, and can be under half the real one.", "Its Ce comes out tetravalent, with no moment, which is doubtful in a compound without N, O, F or Cl: in our tests Ce was trivalent in all 30 such compounds that had a gap and a measured structure, though most of their formulas ask for that. So the real crystal, if it exists, may have moments on Ce, and then a narrower gap or none, whatever the method's usual error."]}, "run_times": {"this_property": ["r²SCAN+rVV10 single point with electric field gradients (24 atoms, 72 k-points): 1.9 min on 16 vCPUs (Intel Xeon).", "r²SCAN+rVV10 single point (24 atoms, 72 k-points): 74 s on 16 vCPUs (Intel Xeon).", "Together these used 50 vCPU-minutes."]}}